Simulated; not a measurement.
{"formula": "TaNb5", "space_group": "Cmmm", "property": "relaxed structure and formation energy", "method": {"name": "r²SCAN", "program": "dft", "known_error": "On alloys and other crystals with few anions or none in our tests, it missed measured formation enthalpies by 0.05 eV per atom and volumes by 1.5% on average. Its competing phases and elements may have used any of our builds. Put on one zero, their energies agreed within 0.13 meV per atom in nine of ten, but about one magnetic run in fifty ended in another state."}, "notes": ["A learned potential took the relaxation's first steps, and DFT finished it. No distortion of lower symmetry was looked for, except any that an order of spins or orbitals brings, so the crystal may be unstable against one.", "The values with spin–orbit coupling rest on a further run, with no atom moved. All the others leave it out.", "The hull is built from a list of measured and predicted phases of these elements, in the same method. Most of those were relaxed by a learned potential and then loosely by DFT, which in a few left the potential's cell as it was.", "In our tests the cohesive energies of 22 transition metals missed by 0.4 eV per atom on average, and a compound carries its elements' errors in proportion.", "The states at the Fermi level are averaged over about 0.1 eV.", "A label such as Nb1 counts that element's sites, in the structure's order.", "The formation energy is relative to bcc Ta and bcc Nb.", "Our list of phases has no other structure of this formula, so none was compared."], "values": {"formation_energy_eV_per_atom": 0.0, "energy_above_hull_meV_per_atom": 2, "cohesive_energy_eV_per_atom": 6.69, "band_gap_eV": 0.0, "states_at_fermi_level_per_eV_per_atom": 1.39, "unenhanced_sommerfeld_coefficient_mJ_per_K2_per_mol_of_atoms": 3.27, "density_g_per_cm3": 9.91, "volume_Å3_per_atom": 18.03, "magnetic_order": "none", "formation_energy_with_spin_orbit_eV_per_atom": -0.001, "band_gap_with_spin_orbit_eV": 0.0, "states_at_fermi_level_with_spin_orbit_per_eV_per_atom": 1.4, "dimensions_of_bonding": 3, "is_polar": false, "nearest_neighbours_Å": {"Nb–Nb": 2.83, "Ta–Nb": 2.87}, "neighbours": {"Ta": "12 Nb (8 at 2.87 and 4 at 3.29 Å) and 2 Ta at 3.30 Å", "Nb1": "10 Nb (4 at 2.83, 2 at 3.30 and 4 at 3.32 Å) and 4 Ta at 2.87 Å", "Nb2": "12 Nb (8 at 2.83 to 2.87 and 4 at 3.30 to 3.34 Å) and 2 Ta at 3.29 Å", "Nb3": "12 Nb (6 at 2.85 to 2.87 and 6 at 3.27 to 3.32 Å) and 2 Ta at 2.87 Å"}, "lowest_mixture_of_other_formulas": [{"formula": "Ta3Nb13", "space_group": "Amm2", "share_of_atoms": 0.833, "formation_energy_eV_per_atom": -0.003, "structure_is_from": "Alexandria"}, {"formula": "TaNb15", "space_group": "Cmmm", "share_of_atoms": 0.167, "formation_energy_eV_per_atom": -0.001, "structure_is_by_analogy": true}], "energy_above_that_mixture_meV_per_atom": 2}, "structure": {"cell": {"a": 4.698, "b": 13.943, "c": 3.302}, "sites": [["Ta", "2a", 0, 0, 0], ["Nb", "2c", 0.5, 0, 0.5], ["Nb", "4i", 0, 0.3352, 0], ["Nb", "4j", 0, 0.1682, 0.5]], "relaxed_in": "r²SCAN", "before_relaxation": {"source": "a calculated one from the Alexandria database", "space_group": "Cmmm", "cell": {"a": 4.722, "b": 13.988, "c": 3.312}, "sites": [["Ta", "2a", 0, 0, 0], ["Nb", "2c", 0.5, 0, 0.5], ["Nb", "4i", 0, 0.3348, 0], ["Nb", "4j", 0, 0.168, 0.5]]}}, "notes_on_the_results": {"notes": ["The relaxed crystal is itself among the listed phases, one from Alexandria.", "No lower state came from starting with parallel or opposed spins."]}, "run_times": {"relaxation_and_ground_state": ["The learned potential PET-MAD, first guess at the structure, which DFT may not use (6 atoms): 16 s on 4 vCPUs (Intel Xeon).", "r²SCAN single point, 17 runs (6 atoms): from 6 s to 24 s (both of those: 288 k-points, spin-polarised, light settings) on 4 vCPUs, summing to 4.0 min.", "r²SCAN relaxation, 2 runs (6 atoms): 14 s (336 k-points, 5 steps) and 36 s (864 k-points, 6 steps) on 4 vCPUs (Intel Xeon 6975P-C).", "r²SCAN single point with band energies (6 atoms, 384 k-points, bands at 318 k-points): 12 s on 4 vCPUs (Intel Xeon 6975P-C).", "r²SCAN single point with density of states (6 atoms, 243 k-points, 1,944-point k-mesh for the density of states): 11 s on 4 vCPUs (Intel Xeon 6975P-C).", "r²SCAN+SOC single point with density of states (6 atoms, 243 k-points, 1,944-point k-mesh for the density of states): 24 s on 16 vCPUs (Intel Xeon).", "Together these used 29 vCPU-minutes."]}}